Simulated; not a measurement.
{"formula": "Rb2BaH4", "space_group": "I-42d", "property": "spin–orbit splittings at the band edges", "method": {"name": "r²SCAN with spin–orbit coupling", "program": "dft", "known_error": "In our tests on 11 semiconductors with no atom heavier than tellurium, r²SCAN's split-off energies were typically 5% under the measured ones (in Carrier and Wei, arXiv:cond-mat/0403409), while its gaps are usually too narrow, and its spin splittings have had only one test against measurement (Sakano et al., arXiv:1205.3005)."}, "notes": ["The bands, and so the gap, were made self-consistent with spin–orbit coupling, with no atom moved.", "Coordinates of k are in the reciprocal axes of the conventional cell.", "The remaining notes are on the crystal's structure and ground state.", "The gap in r²SCAN is typically 20 to 30% too narrow, by our tests."], "structure": {"cell": {"a": 8.425, "c": 8.461}, "sites": [["Rb", "8d", 0.3886, 0.25, 0.125], ["Ba", "4a", 0, 0, 0], ["H", "16e", 0.067, 0.1782, 0.2771]], "relaxed_in": "r²SCAN", "starting_structure": "a calculated one, made by putting other elements into a structure from the Materials Project or the Crystallography Open Database and relaxing it with the learned potential PET-OMat"}, "values": {"r²SCAN_gap_without_the_coupling_eV": 3.24, "r²SCAN_gap_with_the_coupling_eV": 3.24, "valence_top_at": "zone-boundary point k = (0, 0, 1)", "conduction_bottom_at": "near k = (0.4, 0, 0)", "valence_spin_splitting_meV": 0, "conduction_spin_splitting_meV": 1}, "ground_state": {"method": "r²SCAN", "program": "dft", "energy_above_hull_meV_per_atom": 29, "magnetic_order": "none"}, "notes_on_the_results": {"notes": ["Without the coupling, neither edge is a threefold level that lies clear of the other bands, so no split-off energy is given.", "Spins at the valence edge: the band's two branches lie within 1 meV of each other. At the zone-boundary point k = (0, 0, 1) the level is fourfold, or nearly, so no one linear coefficient describes it.", "Spins at the conduction edge: the band's two branches lie within 1 meV of each other. The edge is a valley away from the k-points at which time reversal makes them meet, so it has no linear coefficient."]}, "run_times": {"this_property": ["r²SCAN+SOC single point with band energies (14 atoms, 32 k-points, with a search for the band edges over many further k-points): 38 s on 16 vCPUs (Intel Xeon)."]}}